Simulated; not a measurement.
{"formula": "DyFe4Si2", "space_group": "Pnnm", "property": "relaxed structure and formation energy", "method": {"name": "r²SCAN", "program": "our DFT code", "known_error": "On magnetic metals in our tests, it missed measured formation enthalpies by 0.08 eV per atom and volumes by 2% on average. Its competing phases and elements may have used one too. Put on one zero, their energies agreed within 0.13 meV per atom in nine of ten, but about one magnetic run in fifty ended in another state."}, "notes": ["A learned potential took the relaxation's first steps, and DFT finished it. No distortion of lower symmetry was looked for, except any that an order of spins or orbitals brings, so the crystal may be unstable against one.", "The hull is built from a list of measured and predicted phases of these elements, in the same method. Most of those were relaxed by a learned potential and then loosely by DFT, which in a few left the potential's cell as it was.", "The states at the Fermi level are averaged over about 0.1 eV.", "A label such as Fe1 counts that element's sites, in the structure's order.", "The formation energy is relative to hcp Dy (taken without spin, though weak 5d moments would lower it by about 20 meV per atom), ferromagnetic bcc Fe and diamond Si.", "Dy is calculated as trivalent, with its 4f electrons held in the core, so their moment and levels are left out. Its PAW file is pslibrary's, regenerated with an added f projector that was set by agreement with VASP.", "Holding 4f in the core leaves false steps in formation energy from one lanthanide to the next. The energy above the hull mostly cancels these steps. r²SCAN puts the magnetic metals Cr, Fe and Co too low in energy beside many of their compounds, so one that has been made can seem unstable, most of all where that element is among its competing phases. In our tests, the formation energies of CoSb, Co₂P, Zr₂Co, HfCo₂, FeGe, FeSi and Cr₃Si lay about 0.1 to 0.2 eV per atom above measured ones, but those of Pt's alloys with Cr or Fe (CrPt₃, FePt, FePt₃ and Fe₃Pt) lay about as far below. A frozen 4f shell overstates the lanthanides' contraction. In our r²SCAN tests against measured cells, insulators' volumes were typically 2% too large with Pr or Nd and 1 to 2% too small with Dy to Tm, against 0.5% too large with Y, La or Lu.", "r²SCAN can give a metal moments that are too large, or that the real one lacks, and can choose the wrong order."], "caution": "Some of these results are doubtful; see the notes after them.", "values": {"formation_energy_eV_per_atom": -0.4, "energy_above_hull_meV_per_atom": 21, "band_gap_eV": 0.0, "states_at_fermi_level_per_eV_per_atom": 0.42, "unenhanced_sommerfeld_coefficient_mJ_per_K2_per_mol_of_atoms": 0.99, "density_g_per_cm3": 7.4, "volume_Å3_per_atom": 14.16, "magnetic_order_without_4f_moments": "ferromagnetic", "kind_of_order_is_decided_in_this_method": false, "net_moment_without_4f_moments_μB_per_formula_unit": 9.14, "dimensions_of_bonding": 3, "is_polar": false, "nearest_neighbours_Å": {"Fe–Si": 2.36, "Fe–Fe": 2.41, "Dy–Si": 2.89}, "neighbours": {"Dy": "6 Si (2 at 2.89 and 4 at 2.95 Å) and 12 Fe at 3.03 to 3.34 Å", "Fe1": "6 Fe at 2.41 to 2.95 Å, 4 Si (1 at 2.43, 2 at 2.58 and 1 at 2.60 Å) and 3 Dy (1 at 3.03 and 2 at 3.19 Å)", "Fe2": "3 Si (2 at 2.36 and 1 at 2.38 Å), 4 Fe (2 at 2.41, 1 at 2.43 and 1 at 2.58 Å) and 3 Dy (1 at 3.10 and 2 at 3.34 Å) [2 more Fe at 2.95 Å]", "Si": "7 Fe at 2.36 to 2.60 Å and 3 Dy (1 at 2.89 and 2 at 2.95 Å)"}, "shortest_distances_of_other_pairs_Å": {"Si–Si": 3.95}, "lowest_mixture_of_other_formulas": [{"formula": "DyFe2Si2", "space_group": "I4/mmm", "share_of_atoms": 0.714, "formation_energy_eV_per_atom": -0.589, "structure_is_from": "the Materials Project"}, {"formula": "Fe", "share_of_atoms": 0.286}], "energy_above_that_mixture_meV_per_atom": 21}, "structure": {"cell": {"a": 6.508, "b": 7.614, "c": 4.002}, "sites": [["Dy", "2a", 0, 0, 0], ["Fe", "4g", 0.1474, 0.377, 0], ["Fe", "4g", 0.4428, 0.1517, 0], ["Si", "4g", 0.2457, 0.6843, 0]], "relaxed_in": "r²SCAN", "before_relaxation": {"source": "a calculated one from the Materials Project", "space_group": "P4_2/mnm", "cell": {"a": 7.095, "c": 3.743}, "sites": [["Dy", "2a", 0, 0, 0], ["Fe", "8i", 0.1467, 0.5851, 0], ["Si", "4f", 0.2808, 0.2808, 0]]}}, "notes_on_the_results": {"notes": ["Opposed spins lay about as low or lower in the rougher runs, and that order may not have been relaxed in the structure by which parallel spins then gained, so the kind of order isn't decided.", "The crystal's relaxation began in space group P4_2/mnm with 14 atoms in the primitive cell, and didn't keep that symmetry.", "No other structure of this formula was found to lie lower."]}, "run_times": {"relaxation_and_ground_state": ["The learned potential PET-OMat, first guess at the structure, which DFT may not use (14 atoms): 8 s on 4 vCPUs (AMD EPYC).", "Our DFT code, r²SCAN single point, 38 runs: from 6 s (14 atoms, 48 k-points, spin-polarised) to 2.7 min (14 atoms, 448 k-points, spin-polarised) on 4 vCPUs, summing to 40 min.", "Our DFT code, r²SCAN single point, 4 runs (spin-polarised): from 13 s (14 atoms, 216 k-points, light settings) to 64 s (28 atoms, 224 k-points) on 16 vCPUs, summing to 2.1 min.", "Our DFT code, r²SCAN relaxation, 3 runs (14 atoms, spin-polarised): from 55 s (192 k-points, 5 steps) to 4.8 min (448 k-points, 6 steps) on 4 vCPUs, summing to 6.9 min.", "Our DFT code, r²SCAN relaxation, 7 runs (spin-polarised): from 26 s (14 atoms, 448 k-points, 4 steps) to 80 s (28 atoms, 108 k-points, 9 steps) on 16 vCPUs, summing to 4.5 min.", "Our DFT code, r²SCAN relaxation, 2 runs (14 atoms, spin-polarised): 3 s (192 k-points, 3 steps) and 4 s (200 k-points, 4 steps) on one H100 GPU.", "Our DFT code, r²SCAN single point with band energies (14 atoms, 448 k-points, bands at 204 k-points, spin-polarised): 45 s on 16 vCPUs (Intel Xeon).", "Together these used 5.1 vCPU-hours and 7 s of an H100."]}}